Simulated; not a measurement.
{"formula": "PbLuCuSe2S", "space_group": "Cmcm", "property": "orbital make-up of the electronic states", "method": {"name": "r²SCAN, with Löwdin's projections of the states", "program": "our DFT code", "known_error": "In our tests on 61 crystals, our DFT code and VASP agreed within 0.05 eV on a centre and 1 point on a share nine times in ten, but another choice of orbitals often changes a share by 10 to 60% of itself, and typically moves a centre by 0.1 eV, or by 0.3 for an early metal's d and 0.7 for a metal's p."}, "notes": ["Our DFT code projects the states on free atoms' orbitals, made orthogonal by Löwdin's method, and our own script averages over energy, so counts and shares are approximate.", "A shell's centre is the mean energy of the middle 80% of its filled states, over all its element's atoms, and its marks are the means around their 10% and 90% points. Its count includes its share of the bonds, so a formally empty shell has one too.", "Energies are from the valence-band top, and states are counted down to −12 eV, or −17 for Pb 6s, Pb 6p, Lu 5d, Se 4p and S 3p. A shell may have gaps between its marks, so its centre is a mean and needn't be a level. Weight in a distant band can pull a mark far out, and the centre too.", "The shares of the highest filled and the lowest empty state are means over any states that are degenerate with them. Those within 0.3 eV can differ, since a flatter band nearby can outweigh that state.", "The rest of the states lies in shells that aren't named, such as most elements' outer s, or in no orbital, as between the atoms. Most metals' empty p shells aren't projected on, so their neighbours' counts and shares take in part of that weight.", "The d shell of Lu is wide enough to take in part of the neighbours' states, so its weight in the filled states can be too high.", "r²SCAN puts Lu's filled 4f levels too high, so their centre is too shallow.", "These states are calculated without spin–orbit coupling, which would split Lu 4f, Pb 6p and Se 4p.", "The remaining notes are on the crystal's structure and ground state.", "r²SCAN puts Cu's and Ag's filled d levels too high, so such a compound's gap is typically 0.6 to 1.1 eV too narrow, and can close.", "With spin–orbit coupling a gap in r²SCAN is usually too narrow, so it needn't be nearer the real one than the gap without."], "structure": {"cell": {"a": 3.979, "b": 13.424, "c": 10.082}, "sites": [["Pb", "4c", 0, 0.2579, 0.25], ["Lu", "4a", 0, 0, 0], ["Cu", "4c", 0, 0.5256, 0.25], ["Se", "8f", 0, 0.3597, 0.5613], ["S", "4c", 0, 0.9303, 0.25]], "relaxed_in": "r²SCAN", "starting_structure": "a calculated one from the Open Quantum Materials Database"}, "values": {"filled_shells": {"Pb 6s": {"electrons_per_atom": 2.0, "centre_eV": -7.69, "lower_mark_eV": -9.1, "upper_mark_eV": -2.6}, "Pb 6p": {"electrons_per_atom": 1.4, "centre_eV": null, "lower_mark_eV": null, "upper_mark_eV": -1.2}, "Lu 5d": {"electrons_per_atom": 2.0, "centre_eV": null, "lower_mark_eV": null, "upper_mark_eV": -1.0}, "Lu 4f": {"electrons_per_atom": 14.0, "centre_eV": -4.68, "lower_mark_eV": -4.7, "upper_mark_eV": -4.6}, "Cu 3d": {"electrons_per_atom": 9.7, "centre_eV": -1.87, "lower_mark_eV": -3.4, "upper_mark_eV": -0.6}, "Se 4p": {"electrons_per_atom": 4.7, "centre_eV": -2.58, "lower_mark_eV": -4.6, "upper_mark_eV": -0.7}, "S 3p": {"electrons_per_atom": 4.8, "centre_eV": -3.42, "lower_mark_eV": -5.2, "upper_mark_eV": -0.7}}, "shares_within_0.3_eV_of_the_valence_band_top_percent": {"Cu 3d": 37, "Se 4p": 31, "S 3p": 23, "Lu 5d": 3, "Pb 6p": 2, "Pb 6s": 2, "the rest": 2}, "shares_within_0.3_eV_of_the_conduction_band_bottom_percent": {"Pb 6p": 48, "Lu 5d": 26, "Se 4p": 8, "Cu 3d": 2, "S 3p": 1, "the rest": 14}, "shares_of_the_highest_filled_state_percent": {"Cu 3d": 42, "S 3p": 33, "Se 4p": 24, "the rest": 1}, "shares_of_the_lowest_empty_state_percent": {"Pb 6p": 47, "Lu 5d": 31, "Se 4p": 5, "Cu 3d": 1, "the rest": 15}}, "ground_state": {"method": "r²SCAN", "program": "our DFT code", "energy_above_hull_meV_per_atom": 12, "magnetic_order": "none"}, "notes_on_the_results": {"notes": ["Part of Pb 6p lies far down, among the s bands, which pull its lower mark down to −12.7 eV, and can pull its centre too, which comes out at −4.44 eV, so neither is given as a value.", "Part of Lu 5d lies far down, among the s bands, which pull its lower mark down to −12.8 eV, and can pull its centre too, which comes out at −4.16 eV, so neither is given as a value."]}, "run_times": {"this_property": ["Our DFT code, r²SCAN single point with density of states (12 atoms, 147 k-points, 1,350-point k-mesh for the density of states): 87 s on 16 vCPUs (Intel Xeon)."]}}